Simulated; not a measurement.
{"formula": "Pd9CuGa2", "space_group": "P4/mmm", "property": "electric field gradients and quadrupole couplings", "method": {"name": "r²SCAN", "program": "our DFT code", "known_error": "In our tests on 74 crystals, 83 quadrupole couplings of various elements lay typically 10% from the measured ones, and within 25% four times in five, though small ones can be far off."}, "notes": ["The gradients are for atoms at rest. Vzz is the tensor's principal value of largest size. A coupling is the size of eQVzz/h, for the isotope's tabulated quadrupole moment Q (Stone, IAEA, INDC(NDS)-0833, 2021). A site's number counts its element's sites in the structure's order."], "caution": "Some of these results are doubtful; see the notes after them.", "structure": {"cell": {"a": 3.902, "c": 11.414}, "sites": [["Pd", "1a", 0, 0, 0], ["Pd", "2e", 0, 0.5, 0.5], ["Pd", "2g", 0, 0, 0.3321], ["Pd", "4i", 0, 0.5, 0.1654], ["Cu", "1c", 0.5, 0.5, 0], ["Ga", "2h", 0.5, 0.5, 0.3321]], "relaxed_in": "r²SCAN", "starting_structure": "a calculated one from the Alexandria database"}, "values": {"sites": {"Pd1": {"Vzz_1e21_V_per_m2": 1.87, "asymmetry": 0.0, "isotope": "105Pd", "quadrupole_coupling_size_MHz": 29.9, "highest_NQR_line_MHz": 8.97}, "Pd2": {"Vzz_1e21_V_per_m2": -5.91, "asymmetry": 0.27, "isotope": "105Pd", "quadrupole_coupling_size_MHz": 94.2, "highest_NQR_line_MHz": 27.9}, "Pd3": {"Vzz_1e21_V_per_m2": -3.49, "asymmetry": 0.0, "isotope": "105Pd", "quadrupole_coupling_size_MHz": 55.7, "highest_NQR_line_MHz": 16.7}, "Pd4": {"Vzz_1e21_V_per_m2": -1.86, "asymmetry": 0.82, "isotope": "105Pd", "quadrupole_coupling_size_MHz": 29.8, "highest_NQR_line_MHz": 8.11}, "Cu": {"Vzz_1e21_V_per_m2": 0.67, "asymmetry": 0.0, "Vzz_axis": "along c", "isotope": "63Cu", "quadrupole_coupling_size_MHz": 3.58, "highest_NQR_line_MHz": 1.79}, "Ga": {"Vzz_1e21_V_per_m2": -0.42, "asymmetry": 0.0, "isotope": "69Ga", "quadrupole_coupling_size_MHz": 1.74, "highest_NQR_line_MHz": 0.87}}}, "ground_state": {"method": "r²SCAN", "program": "our DFT code", "energy_above_hull_meV_per_atom": 63, "magnetic_order": "none"}, "notes_on_the_results": {"notes": ["At Cu, a coarser mesh of k-points changes the gradient by 8%.", "By Löwdin's projections, Cu's d orbitals hold 9.74 electrons, and dxy + dx²−y² − (dxz + dyz)/2 − dz² is +0.01, with z along the axis of Vzz. These counts move charge from anions to cations, so they compare only between sites with like neighbours, and to about 0.03 electron. A positive imbalance makes Vzz more positive, but uneven p orbitals, which aren't counted, often outweigh it.", "The gradient at Pd1, Pd2, Pd3 and Pd4 is what is left of large parts that cancel. In our repeats of gradients over 0.3 × 10²¹ V/m² that passed our other checks, our DFT code's and VASP's sizes differed by over a quarter at 3 of 36 sites of Pd and 12 of 55 of Pt.", "At Pd1, Pd2, Pd3, Pd4 and Ga, a coarser mesh of k-points may change the gradient by up to a quarter, or by 0.04 × 10²¹ V/m² where it is small.", "Where the asymmetry is near 1, Vzz's sign and axis say little."]}, "run_times": {"this_property": ["Our DFT code, r²SCAN single point with electric field gradients (12 atoms, 1,024 k-points): 14 s on 16 vCPUs (AMD EPYC).", "Our DFT code, r²SCAN single point with electric field gradients (12 atoms, 486 k-points): 57 s on 4 vCPUs (Intel Xeon).", "Our DFT code, r²SCAN single point (12 atoms, 486 k-points): 78 s on 4 vCPUs (Intel Xeon).", "Together these used 13 vCPU-minutes."]}}